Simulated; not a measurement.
{"material": "amorphous Hf₀.₈Al₀.₂O₁.₉ on monolayer MoSe₂", "family": "amorphous insulators on monolayer channels", "design": {"channel": "MoSe2", "host": "Hf", "guest": "Al", "share": 0.2, "nitrogen": 0}, "what": "one cell of amorphous Hf₀.₈Al₀.₂O₁.₉", "formula": "Al8Hf32O76", "method": "Quenched from the melt with the learned potential PET-MAD, which also gave the vibrations, and relaxed with its cell in r²SCAN (our DFT code). The gap with vibrations is from one snapshot, so its difference from the gap at rest is noisy. A gap is at Γ. It passes over one filled level for every 20 anions, and up to as many empty ones that are spread over fewer than ten atoms. The optical permittivity is from r²SCAN in VASP.", "check_against_measurements": {"summary": "This method failed its check, against 20 barriers for holes by photoemission on MoS₂ and WS₂ of one or more layers. A change of insulator was 1.31 eV off (root mean square), where 0.5 was allowed and predicting no change gives 1.28. The values were 1.0 eV off, and the worst, one each of TiO₂ and ZnO, 2.5 eV. Three changes of channel on silica were 0.95 eV off, against 0.57. Six conduction edges by internal photoemission were from 0.4 eV too low to 1.4 eV too high. These figures are from before hydrogen was tethered to the anions in the melt. The channel's gap, which the barrier for electrons subtracts, is unchecked, as are the density, the permittivity and the bonds.", "properties": {}}, "caveats": ["By our own rule, a cell is partly crystallised if its cations' strongest Bragg peak is over half a perfect crystal's. Glassy ones have 0.15 to 0.4 of it, and some lie between.", "The hybrid's gaps of these glasses can miss those of real films by about 2 eV either way. Silica's is 9.9 eV against a measured 8.9 (Afanas'ev and Stesmans, 2000)."], "quench_ps": 13.8, "partly_crystallised": false, "density_g_cm3": 7.54, "optical_permittivity_zz": 3.611, "gap_ev": {"r2scan": 4.826, "hse06": 5.817, "dielectric_dependent_pbe0": 6.848, "dielectric_dependent_pbe0_with_vibrations": 6.465}, "cations": {"Al": {"anions_around": 4.625, "median_bond_angstrom": 1.8}, "Hf": {"anions_around": 6.469, "median_bond_angstrom": 2.113}}, "largest_force_left_ev_angstrom": 0.035, "structure_from_learned_potential": {"lattice_angstrom": [[11.66, 0.0, 0.0], [0.0, 11.66, 0.0], [0.0, 0.0, 11.66]], "sites_fractional": [["Al", 0.4413, 0.9368, 0.2351], ["O", 0.5618, 0.1769, 0.6563], ["O", 0.7979, 0.3298, 0.3115], ["O", 0.8652, 0.4369, 0.0209], ["O", 0.0263, 0.8286, 0.8804], ["O", 0.3612, 0.2052, 0.3832], ["Hf", 0.5307, 0.521, 0.4621], ["Al", 0.6548, 0.3755, 0.2734], ["O", 0.9862, 0.5608, 0.2591], ["Hf", 0.2617, 0.8172, 0.3668], ["O", 0.2776, 0.7164, 0.0012], ["O", 0.7909, 0.087, 0.3184], ["Hf", 0.2187, 0.8764, 0.6409], ["Hf", 0.7134, 0.1234, 0.1739], ["O", 0.249, 0.4913, 0.1857], ["O", 0.2927, 0.385, 0.9592], ["O", 0.7516, 0.2988, 0.5947], ["Hf", 0.5254, 0.1819, 0.826], ["O", 0.6779, 0.0451, 0.785], ["O", 0.1457, 0.1448, 0.793], ["Hf", 0.5796, 0.5244, 0.7814], ["Al", 0.9329, 0.2999, 0.0325], ["O", 0.5514, 0.0368, 0.2401], ["O", 0.5539, 0.3516, 0.8523], ["Al", 0.2519, 0.1779, 0.6895], ["Hf", 0.6329, 0.8459, 0.7978], ["O", 0.177, 0.1666, 0.5371], ["O", 0.6672, 0.4064, 0.1194], ["O", 0.1268, 0.3828, 0.3655], ["O", 0.0257, 0.3368, 0.1541], ["O", 0.3037, 0.9744, 0.2994], ["O", 0.9468, 0.0752, 0.8667], ["O", 0.8056, 0.855, 0.2597], ["O", 0.9902, 0.4059, 0.6988], ["Hf", 0.0944, 0.9891, 0.857], ["Hf", 0.5119, 0.8472, 0.4866], ["O", 0.4721, 0.0224, 0.4649], ["O", 0.6857, 0.8991, 0.4715], ["O", 0.5977, 0.5182, 0.297], ["Hf", 0.9297, 0.5931, 0.0715], ["Hf", 0.5213, 0.1654, 0.3607], ["O", 0.0696, 0.9612, 0.6729], ["Hf", 0.7055, 0.3692, 0.9489], ["O", 0.535, 0.4301, 0.6206], ["O", 0.9614, 0.7592, 0.1387], ["O", 0.4159, 0.8811, 0.0991], ["Hf", 0.8261, 0.4488, 0.6362], ["Al", 0.3037, 0.6257, 0.1245], ["O", 0.1159, 0.7159, 0.3925], ["O", 0.143, 0.7254, 0.6866], ["Al", 0.8051, 0.9472, 0.3812], ["Hf", 0.9548, 0.7514, 0.3172], ["Hf", 0.0678, 0.5687, 0.6765], ["Hf", 0.6685, 0.0374, 0.6035], ["O", 0.4513, 0.8183, 0.3288], ["Hf", 0.8305, 0.2192, 0.4547], ["O", 0.1969, 0.0013, 0.9902], ["O", 0.7397, 0.9887, 0.0723], ["Hf", 0.8869, 0.7494, 0.813], ["Hf", 0.749, 0.7059, 0.5618], ["Hf", 0.783, 0.078, 0.9237], ["O", 0.6268, 0.5374, 0.9523], ["Hf", 0.998, 0.2438, 0.7923], ["O", 0.9792, 0.1987, 0.6251], ["O", 0.9933, 0.183, 0.4099], ["O", 0.3068, 0.0353, 0.6401], ["O", 0.5572, 0.9061, 0.6539], ["O", 0.9251, 0.3859, 0.4817], ["O", 0.5698, 0.344, 0.4222], ["O", 0.2697, 0.6914, 0.2537], ["O", 0.4385, 0.0578, 0.9009], ["O", 0.833, 0.6867, 0.9629], ["O", 0.7762, 0.8785, 0.9014], ["O", 0.4914, 0.8165, 0.8967], ["O", 0.0011, 0.6211, 0.839], ["O", 0.2032, 0.3314, 0.6725], ["Hf", 0.3154, 0.4104, 0.7957], ["O", 0.4154, 0.5444, 0.789], ["O", 0.1334, 0.512, 0.5296], ["Hf", 0.9657, 0.4, 0.3032], ["Hf", 0.7884, 0.8138, 0.0909], ["O", 0.1918, 0.538, 0.796], ["O", 0.8899, 0.6262, 0.6556], ["O", 0.845, 0.1871, 0.0837], ["O", 0.7833, 0.6284, 0.165], ["O", 0.5974, 0.2421, 0.2273], ["O", 0.6269, 0.7579, 0.0851], ["O", 0.7892, 0.8326, 0.6833], ["O", 0.058, 0.3118, 0.9434], ["O", 0.9525, 0.9137, 0.413], ["O", 0.4539, 0.6269, 0.1033], ["O", 0.8448, 0.6974, 0.4282], ["O", 0.1029, 0.5679, 0.0238], ["O", 0.5723, 0.6884, 0.508], ["Hf", 0.3444, 0.933, 0.9472], ["Hf", 0.0189, 0.0437, 0.5221], ["O", 0.3386, 0.8099, 0.5244], ["O", 0.3631, 0.538, 0.4266], ["O", 0.835, 0.055, 0.5418], ["O", 0.7457, 0.4489, 0.7844], ["Hf", 0.0879, 0.3251, 0.5353], ["O", 0.7139, 0.5341, 0.5405], ["Hf", 0.6259, 0.5755, 0.1253], ["Hf", 0.2068, 0.546, 0.3632], ["Hf", 0.1608, 0.4125, 0.0556], ["Al", 0.4856, 0.7598, 0.0371], ["O", 0.654, 0.1574, 0.4728], ["O", 0.6489, 0.1898, 0.9675], ["O", 0.6463, 0.6829, 0.7455], ["O", 0.8428, 0.2596, 0.8789], ["Al", 0.601, 0.2984, 0.5708], ["O", 0.3706, 0.2408, 0.7661], ["O", 0.245, 0.8683, 0.8156], ["Hf", 0.1579, 0.6948, 0.8773], ["Hf", 0.3008, 0.0683, 0.4599], ["O", 0.1686, 0.9428, 0.4722]]}, "structure_after_r2scan": {"lattice_angstrom": [[11.753, -0.069, -0.06], [-0.069, 11.602, 0.01], [-0.06, 0.01, 11.539]], "sites_fractional": [["Al", 0.44, 0.937, 0.2365], ["O", 0.5614, 0.1755, 0.6535], ["O", 0.7965, 0.3278, 0.3095], ["O", 0.8695, 0.4377, 0.0198], ["O", 0.0288, 0.8275, 0.885], ["O", 0.365, 0.2069, 0.3824], ["Hf", 0.5307, 0.5191, 0.4592], ["Al", 0.6546, 0.375, 0.2713], ["O", 0.9841, 0.5636, 0.2559], ["Hf", 0.2574, 0.8197, 0.3657], ["O", 0.2871, 0.7161, 0.0012], ["O", 0.791, 0.0842, 0.3169], ["Hf", 0.2139, 0.8766, 0.6421], ["Hf", 0.7133, 0.1258, 0.1714], ["O", 0.2541, 0.4876, 0.1947], ["O", 0.2944, 0.388, 0.9678], ["O", 0.7522, 0.2969, 0.5943], ["Hf", 0.526, 0.1833, 0.8238], ["O", 0.6782, 0.0444, 0.7844], ["O", 0.1511, 0.1395, 0.7968], ["Hf", 0.5772, 0.5233, 0.7792], ["Al", 0.9354, 0.2998, 0.0293], ["O", 0.5518, 0.0352, 0.2404], ["O", 0.5559, 0.3512, 0.8516], ["Al", 0.2512, 0.1776, 0.6903], ["Hf", 0.6336, 0.845, 0.7995], ["O", 0.185, 0.1757, 0.5378], ["O", 0.6727, 0.4076, 0.1178], ["O", 0.1215, 0.3867, 0.3666], ["O", 0.0251, 0.3353, 0.1559], ["O", 0.3039, 0.977, 0.2981], ["O", 0.9532, 0.0769, 0.8748], ["O", 0.8059, 0.8516, 0.2559], ["O", 0.9847, 0.4073, 0.7013], ["Hf", 0.0965, 0.9887, 0.8647], ["Hf", 0.506, 0.8442, 0.4895], ["O", 0.4709, 0.021, 0.4659], ["O", 0.6831, 0.8948, 0.4692], ["O", 0.5996, 0.5181, 0.2948], ["Hf", 0.9333, 0.5985, 0.0509], ["Hf", 0.5222, 0.1649, 0.3586], ["O", 0.0675, 0.9598, 0.6748], ["Hf", 0.7091, 0.3696, 0.9473], ["O", 0.5384, 0.4288, 0.6174], ["O", 0.9608, 0.7618, 0.1286], ["O", 0.4185, 0.8807, 0.0994], ["Hf", 0.8242, 0.4492, 0.6356], ["Al", 0.3064, 0.6227, 0.1275], ["O", 0.1127, 0.7173, 0.3917], ["O", 0.1334, 0.7272, 0.693], ["Al", 0.8029, 0.9428, 0.3786], ["Hf", 0.9509, 0.7451, 0.3104], ["Hf", 0.0653, 0.5669, 0.682], ["Hf", 0.6693, 0.0352, 0.6021], ["O", 0.446, 0.8177, 0.33], ["Hf", 0.8308, 0.2168, 0.4535], ["O", 0.2009, 0.9973, 0.998], ["O", 0.7369, 0.9902, 0.0704], ["Hf", 0.8897, 0.7535, 0.8095], ["Hf", 0.7459, 0.7074, 0.5589], ["Hf", 0.7877, 0.0793, 0.9226], ["O", 0.6258, 0.5373, 0.9501], ["Hf", 0.0082, 0.245, 0.7925], ["O", 0.9819, 0.1966, 0.6259], ["O", 0.9937, 0.181, 0.4117], ["O", 0.3049, 0.0345, 0.6415], ["O", 0.557, 0.9038, 0.6549], ["O", 0.924, 0.3844, 0.4811], ["O", 0.5727, 0.3426, 0.4191], ["O", 0.266, 0.6913, 0.2538], ["O", 0.4361, 0.0641, 0.9032], ["O", 0.8225, 0.6873, 0.9514], ["O", 0.7838, 0.8834, 0.8988], ["O", 0.4908, 0.8187, 0.8946], ["O", 0.9973, 0.6185, 0.8563], ["O", 0.1849, 0.3282, 0.6911], ["Hf", 0.3097, 0.4101, 0.8022], ["O", 0.4138, 0.5404, 0.7854], ["O", 0.1346, 0.5114, 0.5371], ["Hf", 0.9622, 0.4033, 0.3008], ["Hf", 0.7869, 0.8139, 0.085], ["O", 0.19, 0.541, 0.8014], ["O", 0.8911, 0.6284, 0.6591], ["O", 0.8466, 0.1877, 0.0828], ["O", 0.7879, 0.6311, 0.1554], ["O", 0.596, 0.2419, 0.2227], ["O", 0.6254, 0.7581, 0.078], ["O", 0.7877, 0.8342, 0.6812], ["O", 0.0634, 0.3142, 0.9457], ["O", 0.9493, 0.9122, 0.4126], ["O", 0.4553, 0.6246, 0.1078], ["O", 0.8431, 0.6968, 0.4267], ["O", 0.1126, 0.5704, 0.032], ["O", 0.5705, 0.6866, 0.5059], ["Hf", 0.3467, 0.9346, 0.9483], ["Hf", 0.0159, 0.0392, 0.5209], ["O", 0.3332, 0.8089, 0.5261], ["O", 0.363, 0.5368, 0.4293], ["O", 0.8344, 0.0529, 0.5427], ["O", 0.7436, 0.4498, 0.7829], ["Hf", 0.085, 0.3252, 0.5365], ["O", 0.7148, 0.5344, 0.5372], ["Hf", 0.6288, 0.5771, 0.1229], ["Hf", 0.2067, 0.5471, 0.3664], ["Hf", 0.163, 0.4111, 0.065], ["Al", 0.4818, 0.7572, 0.0355], ["O", 0.6556, 0.155, 0.4703], ["O", 0.6535, 0.1911, 0.9637], ["O", 0.6431, 0.6833, 0.742], ["O", 0.8501, 0.2616, 0.8779], ["Al", 0.6029, 0.2971, 0.569], ["O", 0.3711, 0.2464, 0.7599], ["O", 0.2453, 0.869, 0.8172], ["Hf", 0.1587, 0.6958, 0.8841], ["Hf", 0.3018, 0.0712, 0.46], ["O", 0.1666, 0.9463, 0.4706]]}, "run_times": ["r²SCAN and HSE06 on the channel in our DFT code, 2 runs (3 to 12 atoms): 10 to 58 s each on 16 vCPUs (AMD EPYC).", "melt, quench and vibrations of the glass with PET-MAD, 6 runs (116 atoms): 1,861 to 2,797 s each on 4 vCPUs (AMD EPYC).", "r²SCAN relaxation of the glass in our DFT code, 6 runs (116 atoms): 190 to 754 s each on 16 vCPUs (AMD EPYC, Intel Xeon).", "levels of the glass in our DFT code, once with HSE06 and twice with dielectric-dependent PBE0, 6 runs (116 atoms): 586 to 992 s each on 16 vCPUs (AMD EPYC, Intel Xeon).", "melt and quench of the film with PET-MAD, 16 runs (128 atoms): 2,129 to 2,770 s each on 4 vCPUs (AMD EPYC).", "relaxation of the sheet on the film with PET-MAD and D3, 16 runs (164 atoms): 419 to 1,686 s each on 4 vCPUs (AMD EPYC).", "r²SCAN+rVV10 relaxation of the stack in our DFT code, 16 runs (164 atoms): 115 to 272 s each on 16 vCPUs (AMD EPYC)."]}